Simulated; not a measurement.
{"formula": "MnB", "space_group": "Pnma", "property": "relaxed structure and ground state", "method": {"name": "vdW-DF3-opt2", "program": "VASP 6.6.1", "in_general": "The crystal is relaxed with density functional theory in VASP, a plane-wave PAW code, using vdW-DF3-opt2, a nonlocal van der Waals functional, with spin. DFT starts from a learned potential's guess (PET-MAD or PET-OMat) where that lies near the starting structure, and from the starting structure too where the guess goes far. A few collinear magnetic orders are tried wherever a moment survives, and the relaxation keeps the starting symmetry unless such an order lowers it. All this is at 0 K, for perfectly ordered crystals, without zero-point energy, spin–orbit coupling or a Hubbard U. VASP gives the energies, forces and stresses, and our own optimiser moves the atoms and the cell, with the stress corrected for the finite cutoff.", "caveats": ["This functional's exchange is a GGA's, which makes a magnetic insulator's gap far too narrow, or closes it. In our test rev-vdW-DF2 gave NiCl₂ 1.0 eV, where HSE06 gave 4.2."]}, "notes": ["This functional's exchange is a GGA's, which makes a magnetic insulator's gap far too narrow, or closes it. In our test rev-vdW-DF2 gave NiCl₂ 1.0 eV, where HSE06 gave 4.2."], "values": {"volume_Å3_per_atom": 8.21, "density_g_per_cm3": 6.65, "formation_energy_eV_per_atom": -0.505, "band_gap_eV": 0.0, "magnetic_order": "ferromagnetic", "net_spin_moment_μB_per_formula_unit": 1.8, "largest_atomic_spin_moment_μB": 1.76}, "structure": {"cell": {"a": 5.409, "b": 2.969, "c": 4.091}, "sites": [["Mn", "4c", 0.1753, 0.25, 0.1226], ["B", "4c", 0.0341, 0.25, 0.6159]], "relaxed_in": "vdW-DF3-opt2", "starting_structure": "a measured one from the Crystallography Open Database", "before_relaxation": {"space_group": "Pnma", "cell": {"a": 5.563, "b": 2.977, "c": 4.147}, "sites": [["Mn", "4c", 0.1759, 0.25, 0.1208], ["B", "4c", 0.0341, 0.25, 0.6128]]}}, "measured": ["Measured at 300 K: a = 5.563 Å, b = 2.977 Å and c = 4.147 Å (Bocarsly et al., Chemistry of Materials, 2019; COD 4003013). The relaxed volume is 4.3% smaller. In the measured cell, the relaxed fractional coordinates put every atom within 0.02 Å of its measured place."], "notes_on_the_results": {"notes": ["Relaxed MnB: space group Pnma, 8 atoms in the primitive cell, 8.21 Å³ per atom, 6.65 g/cm³", "Neighbours: Mn has 7 B at 2.15 to 2.21 Å and 10 Mn at 2.61 to 2.97 Å. B has 2 B at 1.80 Å (111° apart) and 7 Mn at 2.15 to 2.21 Å.", "Formation energy: −0.505 eV per atom, from antiferromagnetic fcc Mn (space group Fm-3m, not its usual form) and α-rhombohedral B (space group R-3m).", "Magnetism: ferromagnetic, with a net moment of 1.80 μB per formula unit (μ₀M = 1.277 T). The moments within atomic spheres, whose radii are about 0.4 of each atom's shortest bond and so grow with it, are Mn 1.76, B −0.06 μB.", "This is the lowest state found from 19 collinear starts. On the structure relaxed from parallel spins, rougher runs with fewer k-points give the states these energies in meV per Mn, by the share of Mn–Mn pairs that are opposed: parallel, 0; none at 2.61 Å, half at 2.65 Å and half at 2.90 Å, +62; 1/4 at 2.61 Å, half at 2.65 Å and 1/4 at 2.90 Å, +76; half at 2.61 Å, half at 2.65 Å and none at 2.90 Å (1.4 μB on Mn), +98; all at 2.61 Å, none at 2.65 Å and all at 2.90 Å (1.2 μB on Mn), +143. With each relaxed and with the full k-points, the best other state lies 57 meV per Mn higher. The list leaves out further states, from +125 up.", "Band gap (vdW-DF3-opt2): none, so it is a metal. The density of states at the Fermi level, averaged over about 0.1 eV, is 0.55 per eV per atom. Its spin polarisation is 34%, in favour of the majority spin."]}, "run_times": {"this_calculation": ["VASP, vdW-DF3-opt2 single point, 16 runs (8 atoms): from 27 s (72 k-points, spin-polarised, light settings) to 95 s (672 k-points, spin-polarised) on 16 vCPUs, summing to 16 min.", "VASP, vdW-DF3-opt2 single point, 13 runs (spin-polarised): from 1.9 min (16 atoms, 192 k-points, light settings) to 16 min (32 atoms, 168 k-points) on 32 vCPUs, summing to 57 min.", "The learned potential PET-OMat, finite-difference Hessian to precondition DFT's relaxation, 7 runs: from 7 s (8 atoms) to 10 s (16 atoms) on 4 vCPUs, summing to 63 s.", "VASP, vdW-DF3-opt2 relaxation, 2 runs (8 atoms, spin-polarised, 3 steps): 2.5 min (280 k-points) and 5.8 min (672 k-points) on 16 vCPUs (AMD EPYC).", "VASP, vdW-DF3-opt2 relaxation, 5 runs (spin-polarised): from 8.4 min (16 atoms, 150 k-points, 4 steps) to 21 min (32 atoms, 84 k-points, 4 steps) on 32 vCPUs, summing to 61 min.", "VASP, vdW-DF3-opt2 single point with band energies (8 atoms, 672 k-points, bands at 290 k-points, spin-polarised): 2.7 min on 16 vCPUs (AMD EPYC).", "Together these used 70 vCPU-hours."]}}